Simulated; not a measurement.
{"formula": "Rh2MnGe", "space_group": "I4/mmm", "property": "relaxed structure and ground state", "method": {"name": "PBEsol", "program": "VASP 6.6.1", "in_general": "The crystal is relaxed with density functional theory in VASP, a plane-wave PAW code, using PBEsol, a GGA functional, with spin. DFT starts from a learned potential's guess (PET-MAD or PET-OMat) where that lies near the starting structure, and from the starting structure too where the guess goes far. A few collinear magnetic orders are tried wherever a moment survives, and the relaxation keeps the starting symmetry unless such an order lowers it. All this is at 0 K, for perfectly ordered crystals, without zero-point energy, spin–orbit coupling, a Hubbard U or long-range dispersion forces. VASP gives the energies, forces and stresses, and our own optimiser moves the atoms and the cell, with the stress corrected for the finite cutoff."}, "structure": {"cell": {"a": 3.979, "c": 6.752}, "sites": [["Rh", "4d", 0, 0.5, 0.25], ["Mn", "2a", 0, 0, 0], ["Ge", "2b", 0, 0, 0.5]], "relaxed_in": "PBEsol", "starting_structure": "a calculated one from the Materials Project", "before_relaxation": {"space_group": "Fm-3m", "cell": {"a": 6.041}, "sites": [["Rh", "8c", 0.25, 0.25, 0.25], ["Mn", "4a", 0, 0, 0], ["Ge", "4b", 0.5, 0.5, 0.5]]}}, "values": {"volume_Å3_per_atom": 13.36, "density_g_per_cm3": 10.36, "formation_energy_eV_per_atom": -0.41, "band_gap_eV": 0.0, "magnetic_order": "antiferromagnetic", "net_spin_moment_μB_per_formula_unit": 0.0, "largest_atomic_spin_moment_μB": 3.42}, "notes_on_the_results": {"notes": ["Relaxed Rh₂MnGe: space group I4/mmm, 4 atoms in the primitive cell, 13.36 Å³ per atom, 10.36 g/cm³", "The crystal began in space group Fm-3m with 4 atoms in the primitive cell, and lost some of that symmetry.", "Neighbours: Rh has 4 Mn at 2.61 Å, 4 Ge at 2.61 Å and 4 Rh at 2.81 Å [cuboctahedron]. Mn has 8 Rh at 2.61 Å and 4 Ge at 2.81 Å [cuboctahedron]. Ge has 8 Rh at 2.61 Å and 4 Mn at 2.81 Å [cuboctahedron]. The shortest Mn–Mn distance is 3.98 Å and Ge–Ge 3.98 Å.", "Formation energy: −0.410 eV per atom, from fcc Rh (space group Fm-3m), α-Mn (space group I-43m, taken as ferrimagnetic, unlike the real metal) and Ge (space group Fd-3m).", "Magnetism: antiferromagnetic, with no net moment. Spins are parallel out to 3.98 Å, and opposed in all of the Mn–Mn pairs at 4.39 Å and in none at 5.63 Å. The spins form alternating (001) layers, 3.4 Å apart. In the usual cubic axes of the undistorted crystal, they are (100) layers. The moments within atomic spheres, whose radii are about 0.4 of each atom's shortest bond and so grow with it, are Mn ±3.42, Ge ±0.04 μB.", "This is the lowest state found from six collinear starts. On the structure to which parallel spins first relaxed, rougher runs with fewer k-points give the states these energies in meV per Mn, by the share of Mn–Mn pairs that are opposed: parallel, 0; 1/4 at 4.24 Å and half at 6.00 Å, +34; 2/3 at 4.24 Å and 1/3 at 6.00 Å, +51; this order (2/3 at 4.24 Å and none at 6.00 Å), +61. With each relaxed and with the full k-points, this state lies 64 meV per Mn below parallel spins. The list leaves out further states, from +67 up.", "This order ends lower than in the list, after a relaxation that strains the crystal by up to 11.9%.", "Parallel spins gain 31 meV per Mn by a distortion that changes the crystal's symmetry, to which an opposed order led, and the comparison allows for that.", "Band gap (PBEsol): none, so it is a metal. Its electrons could fill whole bands, but these overlap the next by at least 0.94 eV. The density of states at the Fermi level, averaged over about 0.1 eV, is 0.27 per eV per atom."]}, "run_times": {"this_calculation": ["VASP, PBEsol single point, 9 runs (spin-polarised): from 17 s (4 atoms, 432 k-points, light settings) to 2.9 min (8 atoms, 392 k-points) on 16 vCPUs, summing to 10 min.", "VASP, PBEsol single point, 2 runs (16 atoms, 128 k-points, spin-polarised, light settings): 2.5 to 2.8 min each on 32 vCPUs (AMD EPYC).", "The learned potential PET-OMat, finite-difference Hessian to precondition DFT's relaxation, 7 runs: from 8 s (4 atoms) to 13 s (8 atoms) on 4 vCPUs (Intel Xeon), summing to 64 s.", "VASP, PBEsol relaxation, 7 runs (spin-polarised): from 90 s (4 atoms, 7×7×7 k-mesh, 3 steps) to 7.7 min (8 atoms, 192 k-points, 4 steps) on 16 vCPUs, summing to 34 min.", "VASP, PBEsol single point with band energies (8 atoms, 392 k-points, bands at 123 k-points, spin-polarised): 4.8 min on 16 vCPUs (AMD EPYC).", "Together these used 16 vCPU-hours."]}}